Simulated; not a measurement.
{"formula": "La4PtTe3", "space_group": "Cmmm", "property": "optical response and colour of a metal", "method": {"name": "r²SCAN+rVV10", "program": "dft", "known_error": "In our tests on 21 metals, its reflectance near 633 nm missed the measured one by 4 percentage points in the median, but by 19 to 28 in copper, TiN and AuAl₂, and in an earlier test by 38 in VN."}, "notes": ["The spectrum is that of independent particles, without local fields or spin–orbit coupling. The free electrons' damping isn't calculated, but taken as 0.1 eV. The transitions between bands are smeared by 0.1 eV, and their lifetimes, which would smooth peaks and dips, are left out.", "A reflectance is a flat surface's at normal incidence, and the colour is that of its mirror reflection in daylight. They and ε are means over polarisations. The film is free-standing and has that mean ε, and the sunlight is AM1.5G. The sphere is far smaller than the wavelength, and a value for a range is a mean over photon energy. The dip is the lowest clear local minimum from 390 to 750 nm, and its place is only rough.", "r²SCAN+rVV10 misplaces the f levels of La, so the transitions from or to them are unreliable.", "The lowest plasmon is taken as the first energy at which ε₁ rises through zero with an ε₂ under 2, or under 5 if that zero is sharp. The strongest peak of energy loss can lie far higher. Over 8 eV ε₁ often grazes zero, so the plasmon can be many eV wide, and another zero could have counted. Its energy hasn't been tested against measurement."], "values": {"unscreened_plasma_energy_of_free_electrons_eV": 2.31, "least_unscreened_plasma_energy_over_polarisations_eV": 1.54, "polarisation_of_plasmon_and_onset": "along a", "lowest_plasmon_eV": 13.47, "interband_onset_eV": null, "reflectance_percent": {"450 nm": 29, "550 nm": 20, "633 nm": 20, "650 nm": 22}, "permittivity_at_633_nm": {"ε1": 2.9, "ε2": 3.9}, "dip_in_reflectance": {"wavelength_nm": 580, "reflectance_percent": 19}, "interband_ε2": {"0.5 eV": 35, "0.75 eV": 21, "1 eV": 10, "1.25 eV": 7.7, "1.5 eV": 7.9, "2 eV": 3.8, "3 eV": 8.9, "5 eV": 7.8}, "colour_CIELAB": {"L*": 52, "a*": 5, "b*": -14, "C*": 15}, "sunlight_absorbed_by_an_opaque_piece_percent": 63, "daylight_through_a_10_nm_film_percent": 68, "width_of_hyperbolic_range_eV": 0.0, "absorption_of_a_small_sphere_in_water_um2_per_um3": {"400 to 700 nm": 10, "700 to 1350 nm": 14}, "mean_interband_ε2_from_800_to_2500_nm": 15}, "structure": {"cell": {"a": 9.21, "b": 12.934, "c": 4.372}, "sites": [["La", "4g", 0.285, 0, 0], ["La", "4j", 0, 0.2552, 0.5], ["Pt", "2c", 0.5, 0, 0.5], ["Te", "2d", 0, 0, 0.5], ["Te", "4e", 0.25, 0.25, 0]], "relaxed_in": "r²SCAN+rVV10", "starting_structure": "a calculated one from the Alexandria database"}, "ground_state": {"method": "r²SCAN+rVV10", "program": "dft", "energy_above_hull_meV_per_atom": 29, "magnetic_order": "none"}, "notes_on_the_results": {"notes": ["The free electrons' plasma energy is 2.31 eV (2.7 along a, 1.5 along b and 2.5 along c). The plasmon is given for light polarised along a, where the crystal conducts best. That polarisation's ε₁ first rises through zero at 1.28 eV, but with an ε₂ of 7.4 that is too damped to count as a plasmon. The lowest zero that is sharp, or has little loss, is the plasmon at 13.47 eV.", "Up to 8 eV, the mean ε₂ of the transitions between bands has local peaks of 11 at 4.2 eV and 9.9 at 5.6 eV. For light polarised along a, the ε₂ of the transitions between bands is already over 1 at 0.3 eV, the lowest energy that is looked at, so no onset is given. A clear window, in which it stays under 1 just above the plasmon, is looked for only where the plasmon lies under 5 eV.", "At 633 nm, depending on the polarisation, it reflects 17% along a, 23% along b and 20% along c, a contrast of 6 points.", "Between 0.5 and 5 eV, a small sphere of it in water absorbs with its most prominent peak at 1.84 eV, where its cross-section for each volume is 19 μm² per μm³ and ε is 0.75 + 4.8i for the polarisation that absorbs most. By 5 eV that cross-section has risen further, to 43. The sphere's plasmon needs ε₁ near −3.5 and a small ε₂.", "From 0.35 eV to 1.52 eV, ε₁ is negative for one polarisation and positive for another, and that is the widest of several such stretches. But to count as hyperbolic it has to be larger in size than ε₂ in both, and no such range is 0.05 eV wide. Within that stretch it comes nearest at 1.24 eV, where ε is −0.31 + 7.1i along a, 7.0 + 10i along b and −5.8 + 6.3i along c."]}, "run_times": {"this_property": ["r²SCAN+rVV10 single point with independent-particle optics (8 atoms, 240 k-points, 120-point k-mesh for the optics, 179 bands, k·p interpolation between the k-points): 93 s on 4 vCPUs (AMD EPYC)."]}}